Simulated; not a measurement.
{"formula": "C12H16ClN5O2S", "space_group": "P-1", "property": "refractive index and optical absorption", "method": {"name": "r²SCAN+rVV10 by independent particles, moved to HSE06's gap, without excitons, local fields, phonons or spin–orbit coupling", "program": "dft", "known_error": "In our tests on three crystals of molecules or rare-gas atoms the refractive index was 6 to 9% too high, partly because their relaxed cells are denser than the measured ones."}, "notes": ["Local fields, which are strong in a molecule or a molecular ion, would lower the index most along its bonds, and can halve the birefringence, though they hardly changed a carbonate's.", "The onsets rest on HSE06's gap, which is too narrow in such crystals, and leave out excitons, which lower a real edge and so take back much of that error, or reverse it. In our two tests, that gap lay 0.3 and 0.4 eV above the measured edge of absorption.", "Coordinates of k are in the reciprocal axes of the conventional cell.", "The remaining notes are on the crystal's structure and ground state.", "In a crystal of molecules, the gap in r²SCAN+rVV10 was typically 35 to 45% narrower than by G₀W₀ in our tests."], "structure": {"cell": {"a": 7.385, "b": 7.535, "c": 13.652, "alpha": 86.04, "beta": 74.1, "gamma": 83.92}, "sites": [["C", "2i", 0.0175, 0.4705, 0.3243], ["C", "2i", 0.0488, 0.7544, 0.9804], ["C", "2i", 0.1946, 0.5515, 0.3154], ["C", "2i", 0.2503, 0.127, 0.4209], ["C", "2i", 0.2648, 0.1598, 0.5165], ["C", "2i", 0.3905, 0.8318, 0.9916], ["C", "2i", 0.399, 0.1602, 0.3345], ["C", "2i", 0.4287, 0.2245, 0.528], ["C", "2i", 0.423, 0.7427, 0.5588], ["C", "2i", 0.4378, 0.7735, 0.6546], ["C", "2i", 0.4471, 0.2535, 0.6274], ["C", "2i", 0.4612, 0.6616, 0.2442], ["H", "2i", 0.0012, 0.8021, 0.0578], ["H", "2i", 0.0415, 0.3433, 0.0311], ["H", "2i", 0.0458, 0.3323, 0.3006], ["H", "2i", 0.0591, 0.4562, 0.726], ["H", "2i", 0.0508, 0.8638, 0.9234], ["H", "2i", 0.068, 0.5256, 0.5969], ["H", "2i", 0.1248, 0.0751, 0.4115], ["H", "2i", 0.1487, 0.1332, 0.5826], ["H", "2i", 0.2051, 0.1533, 0.7319], ["H", "2i", 0.2741, 0.0787, 0.2409], ["H", "2i", 0.305, 0.5556, 0.151], ["H", "2i", 0.295, 0.6961, 0.5499], ["H", "2i", 0.3108, 0.8759, 0.0671], ["H", "2i", 0.3223, 0.7521, 0.7218], ["H", "2i", 0.3875, 0.9381, 0.9335], ["H", "2i", 0.4638, 0.2166, 0.0114], ["O", "2i", 0.2745, 0.5095, 0.048], ["O", "2i", 0.3928, 0.1302, 0.2399], ["N", "2i", 0.2438, 0.6041, 0.3941], ["N", "2i", 0.3225, 0.5806, 0.2234], ["N", "2i", 0.3267, 0.2192, 0.7185], ["N", "2i", 0.378, 0.2712, 0.8007], ["N", "2i", 0.4126, 0.6725, 0.3478], ["S", "2i", 0.2838, 0.6487, 0.9605], ["Cl", "2i", 0.0365, 0.9725, 0.236]], "relaxed_in": "r²SCAN+rVV10", "starting_structure": "a measured one, of the deuterated compound, from the Crystallography Open Database"}, "values": {"refractive_index_at_long_wavelengths": 1.79, "electronic_permittivity": 3.2, "refractive_index_at_589_nm": 1.86, "refractive_index_at_589_nm_by_polarisation": {"at 32° from b": 1.57, "at 37° from a": 1.86, "at 16° from c": 2.11}, "birefringence_at_long_wavelengths": 0.427, "birefringence_at_589_nm": 0.542, "abbe_number": 13, "onset_of_direct_absorption_at_1_per_μm_eV": 3.64, "onset_above_band_gap_eV": 0.02, "onset_of_direct_absorption_at_10_per_μm_eV": 3.64, "direct_absorption_at_589_nm_per_μm": 0, "efficiency_of_an_ideal_solar_cell_0.5_μm_thick_by_direct_absorption_percent": 0.5}, "ground_state": {"method": "r²SCAN+rVV10", "program": "dft", "energy_above_hull_meV_per_atom": 244, "magnetic_order": "none"}, "notes_on_the_results": {"notes": ["Every transition is moved up by 0.69 eV, which makes the least direct gap 3.64 eV, as in HSE06. The band gap in HSE06 is 3.62 eV, and without phonons nothing is absorbed between the two.", "The transition across r²SCAN+rVV10's least direct gap, at the zone-boundary point k = (0, 0.5, 0), is allowed: its Kane energy 2|p|²/m is 1.73 eV, as a mean over polarisations.", "Some polarisation reaches 1 per μm at 3.64 eV, and at 5.00 eV all of them do, a spread of 1.36 eV. The first polarisation lies at 16° from c and the last at 29° from b, 70° apart. In between, the strongest absorption falls back to 0.00 per μm, at 4.56 eV.", "Up to 11 eV, the mean ε₂, smoothed by 0.1 eV, has 5 peaks, of which the lowest in energy and the most prominent are 3.7 at 4.2 eV, 1.3 at 5.0 eV, 2.2 at 5.8 eV and 1.7 at 6.5 eV."]}, "run_times": {"this_property": ["HSE06 single point with band energies (74 atoms, 12 k-points, bands at 7 k-points): 2.4 min on 32 vCPUs (Intel Xeon).", "r²SCAN+rVV10 single point with independent-particle optics (74 atoms, 24 k-points, 12-point k-mesh for the optics, 291 bands, k·p interpolation between the k-points): 83 s on 16 vCPUs (Intel Xeon).", "r²SCAN+rVV10 single point with independent-particle optics (74 atoms, 24 k-points, 1 k-point for the optics, 103 empty bands): 51 s on 16 vCPUs (Intel Xeon).", "Together these used 1.8 vCPU-hours."]}}